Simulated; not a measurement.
{"formula": "PdHfF6", "space_group": "P-31c", "property": "effective masses", "method": {"name": "r²SCAN without spin–orbit coupling or phonons, as the bare bands' conductivity masses, averaged over each edge's carriers at 300 K", "program": "The DFT code and BoltzTraP2 26.3.1"}, "notes": ["A carrier's mass is the harmonic mean over directions.", "The distance to the next band is the least at one k-point, among the states within 0.1 eV of the edge.", "The masses are averaged over magnetic domains.", "The moments are held in their order, which a real crystal may have lost at 300 K. Another order, even of nearly the same energy, can halve or double a heavy mass.", "Values are capped at 50 mₑ. A heavier mass is only rough, and the interpolation's noise can make it far too light.", "The remaining notes are on the crystal's structure and ground state.", "r²SCAN can choose the wrong magnetic order, or give one to a crystal that really has none."], "caution": "Some of these results are doubtful; see the notes after them.", "structure": {"cell": {"a": 5.16, "c": 10.009}, "sites": [["Pd", "2c", "1/3", "2/3", 0.25], ["Hf", "2b", 0, 0, 0], ["F", "12i", 0.0131, 0.3213, 0.1174]], "relaxed_in": "r²SCAN", "starting_structure": "a calculated one from the Alexandria database"}, "values": {"electron_mass_mₑ": "over 50", "electron_masses_by_direction_mₑ": {"in the ab plane": "over 50", "along c": "over 50"}, "electron_density_of_states_mass_mₑ": 38, "effective_density_of_conduction_states_at_300_K_per_cm3": 5.9e+21, "distance_to_the_next_conduction_band_of_its_spin_eV": 0.0, "hole_mass_mₑ": 29, "hole_masses_by_direction_mₑ": {"in the ab plane": 35, "along c": 21}, "hole_density_of_states_mass_mₑ": 19, "effective_density_of_valence_states_at_300_K_per_cm3": 2.1e+21, "distance_to_the_next_valence_band_of_its_spin_eV": 0.0}, "ground_state": {"method": "r²SCAN", "program": "dft", "energy_above_hull_meV_per_atom": 43, "magnetic_order": "antiferromagnetic"}, "notes_on_the_results": {"notes": ["Electrons: 87 mₑ in the ab plane and 79 along c, with a harmonic mean of 84. Their density-of-states mass, with all bands and valleys, is 38.3 mₑ. At the edge's own wavevector, the next band of its spin lies 0.02 eV higher. Among the states within 0.1 eV of the edge, that vertical distance falls to zero.", "The gap of these bands, 2.61 eV, is well under HSE06's, 4.43, so their edges may be other states than the real ones, or have other shapes.", "The magnetic cell is twice as large as the crystal's primitive cell. That folds the bands, so the next band can be the same one, brought from another wavevector.", "A check of the slopes at some points suggests that the interpolation makes the electrons about 8% too heavy.", "A check of the slopes at some points suggests that the interpolation makes the holes about 10% too heavy.", "The remaining notes are on the crystal's structure and ground state.", "Another structure of this formula, one built by analogy in space group R-3, lies 7 meV per atom below the crystal.", "Without a U, the gap in r²SCAN of a compound with moments on an open d shell can be several times too narrow."], "on_the_method": {"known_error": "We have no test on magnets or on bands as narrow as its electrons' and holes', whose masses depend strongly on the functional, and whose real carriers often hop as small polarons."}}, "run_times": {"this_property": ["r²SCAN single point with band energies, 7 runs (32 atoms, 128 k-points, spin-polarised): from 54 s (bands at 1 k-point) to 2.5 min (bands at 160 k-points) on 16 vCPUs (AMD EPYC), summing to 12 min.", "BoltzTraP2, band interpolation and Boltzmann transport (32 atoms, 28 bands, 133 irreducible k-points): 6 s on 4 vCPUs (AMD EPYC).", "Together these used 3.1 vCPU-hours."]}}